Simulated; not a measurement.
{"formula": "NiCu5Zn6", "space_group": "Immm", "property": "electric field gradients and quadrupole couplings", "method": {"name": "r²SCAN", "program": "our DFT code", "known_error": "In our tests on 74 crystals, 83 quadrupole couplings of various elements lay typically 10% from the measured ones, and within 25% four times in five, though small ones can be far off."}, "notes": ["The gradients are for atoms at rest. Vzz is the tensor's principal value of largest size. A coupling is the size of eQVzz/h, for the isotope's tabulated quadrupole moment Q (Stone, IAEA, INDC(NDS)-0833, 2021). A site's number counts its element's sites in the structure's order.", "The gradient at Ni is less sure than the known error says. In our repeats of gradients over 0.3 × 10²¹ V/m² that passed our other checks, our DFT code's and VASP's sizes differed by over a quarter at 17 of 48 sites of Ni and 12 of 44 of Ir, against 4% of all others."], "caution": "Some of these results are doubtful; see the notes after them.", "values": {"sites": {"Ni": {"Vzz_1e21_V_per_m2": -0.34, "asymmetry": 0.2, "isotope": "61Ni", "quadrupole_coupling_size_MHz": 1.32, "highest_NQR_line_MHz": 0.663}, "Cu1": {"Vzz_1e21_V_per_m2": -1.61, "asymmetry": 0.06, "Vzz_axis": "along b", "isotope": "63Cu", "quadrupole_coupling_size_MHz": 8.57, "highest_NQR_line_MHz": 4.29}, "Cu2": {"Vzz_1e21_V_per_m2": 0.2, "asymmetry": 0.34, "Vzz_axis": "along c", "isotope": "63Cu", "quadrupole_coupling_size_MHz": 1.04, "highest_NQR_line_MHz": 0.53}, "Cu3": {"Vzz_1e21_V_per_m2": 0.45, "asymmetry": 0.1, "Vzz_axis": "along b", "isotope": "63Cu", "quadrupole_coupling_size_MHz": 2.41, "highest_NQR_line_MHz": 1.21}, "Zn1": {"Vzz_1e21_V_per_m2": -1.28, "asymmetry": 0.96, "isotope": "67Zn", "quadrupole_coupling_size_MHz": 3.79, "highest_NQR_line_MHz": 1.01}, "Zn2": {"Vzz_1e21_V_per_m2": -1.26, "asymmetry": 0.01, "isotope": "67Zn", "quadrupole_coupling_size_MHz": 3.72, "highest_NQR_line_MHz": 1.12}}}, "structure": {"cell": {"a": 4.13, "b": 5.756, "c": 12.41}, "sites": [["Ni", "2a", 0, 0, 0], ["Cu", "2d", 0.5, 0, 0.5], ["Cu", "4i", 0, 0, 0.3331], ["Cu", "4j", 0.5, 0, 0.169], ["Zn", "4h", 0, 0.2563, 0.5], ["Zn", "8l", 0, 0.2469, 0.1641]], "relaxed_in": "r²SCAN", "starting_structure": "a calculated one from the Alexandria database"}, "ground_state": {"method": "r²SCAN", "program": "our DFT code", "energy_above_hull_meV_per_atom": 5, "magnetic_order": "none"}, "notes_on_the_results": {"notes": ["At Cu2, a coarser mesh of k-points changes the gradient by 16%.", "At Cu3, a coarser mesh of k-points changes the gradient by 10%.", "By Löwdin's projections, Cu1's d orbitals hold 9.82 electrons, and dxy + dx²−y² − (dxz + dyz)/2 − dz² is 0.00, with z along the axis of Vzz; Cu2's d orbitals hold 9.83 electrons, and dxy + dx²−y² − (dxz + dyz)/2 − dz² is 0.00, with z along the axis of Vzz; Cu3's d orbitals hold 9.82 electrons, and dxy + dx²−y² − (dxz + dyz)/2 − dz² is 0.00, with z along the axis of Vzz. These counts move charge from anions to cations, so they compare only between sites with like neighbours, and to about 0.03 electron. A positive imbalance makes Vzz more positive, but uneven p orbitals, which aren't counted, often outweigh it.", "At Ni, Zn1 and Zn2, a coarser mesh of k-points may change the gradient by up to a quarter, or by 0.04 × 10²¹ V/m² where it is small.", "Where the asymmetry is near 1, Vzz's sign and axis say little."]}, "run_times": {"this_property": ["Our DFT code, r²SCAN single point with electric field gradients (12 atoms, 1,296 k-points): 24 s on 16 vCPUs (AMD EPYC).", "Our DFT code, r²SCAN single point with electric field gradients (12 atoms, 576 k-points): 36 s on 4 vCPUs (AMD EPYC).", "Our DFT code, r²SCAN single point (12 atoms, 648 k-points): 19 s on 16 vCPUs (AMD EPYC).", "Together these used 14 vCPU-minutes."]}}